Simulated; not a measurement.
{"formula": "Hf2RuPdSb2", "space_group": "I-42d", "property": "relaxed structure and formation energy", "method": {"name": "r²SCAN", "program": "dft", "known_error": "On compounds other than oxides and halides in our tests, it missed measured formation enthalpies by 0.06 eV per atom and volumes by 1.6% on average. Its competing phases and elements may have used one too. Put on one zero, their energies agreed within 0.13 meV per atom in nine of ten, but about one magnetic run in fifty ended in another state."}, "notes": ["A learned potential took the relaxation's first steps, and DFT finished it. No distortion of lower symmetry was looked for, except any that an order of spins or orbitals brings, so the crystal may be unstable against one.", "The values with spin–orbit coupling rest on a further run, with no atom moved. All the others leave it out.", "The hull is built from a list of measured and predicted phases of these elements, in the same method. Most of those were relaxed by a learned potential and then loosely by DFT, which in a few left the potential's cell as it was.", "In our tests the cohesive energies of 22 transition metals missed by 0.4 eV per atom on average, and a compound carries its elements' errors in proportion.", "Our list of phases has no other structure of this formula, so none was compared."], "caution": "Some of these results are doubtful; see the notes after them.", "structure": {"cell": {"a": 6.305, "c": 12.571}, "sites": [["Hf", "8d", 0.244, 0.25, 0.125], ["Ru", "4a", 0, 0, 0], ["Pd", "4b", 0, 0, 0.5], ["Sb", "8d", 0.7554, 0.25, 0.125]], "relaxed_in": "r²SCAN", "before_relaxation": {"source": "a calculated one from the Open Quantum Materials Database", "space_group": "I-42d", "cell": {"a": 6.33, "c": 12.622}, "sites": [["Hf", "8d", 0.2438, 0.25, 0.125], ["Ru", "4a", 0, 0, 0], ["Pd", "4b", 0, 0, 0.5], ["Sb", "8d", 0.7553, 0.25, 0.125]]}}, "values": {"formation_energy_eV_per_atom": -0.822, "energy_above_hull_meV_per_atom": 0, "cohesive_energy_eV_per_atom": 5.52, "band_gap_eV": 0.92, "gap_is_direct": false, "least_direct_gap_eV": 1.21, "density_g_per_cm3": 10.74, "volume_Å3_per_atom": 20.82, "magnetic_order": "none", "formation_energy_with_spin_orbit_eV_per_atom": -0.818, "band_gap_with_spin_orbit_eV": 0.92, "least_direct_gap_with_spin_orbit_eV": 1.19, "dimensions_of_bonding": 3, "is_polar": false, "nearest_neighbours_Å": {"Hf–Ru": 2.71, "Ru–Sb": 2.71, "Pd–Sb": 2.75}, "neighbours": {"Hf": "2 Ru at 2.71 Å, 2 Pd at 2.75 Å and 6 Sb at 3.08 to 3.22 Å", "Ru": "4 Hf at 2.71 Å and 4 Sb at 2.71 Å", "Pd": "4 Sb at 2.75 Å and 4 Hf at 2.75 Å", "Sb": "2 Ru at 2.71 Å, 2 Pd at 2.75 Å and 6 Hf at 3.08 to 3.22 Å"}, "lowest_mixture_of_other_formulas": [{"formula": "Hf3Pd4Sb4", "space_group": "I-42m", "share_of_atoms": 0.458, "formation_energy_eV_per_atom": -0.753, "structure_is_from": "OQMD"}, {"formula": "Hf2Ru3Sb2", "space_group": "R3m", "share_of_atoms": 0.292, "formation_energy_eV_per_atom": -0.672, "structure_is_from": "OQMD"}, {"formula": "HfSb", "space_group": "Cmcm", "share_of_atoms": 0.167, "formation_energy_eV_per_atom": -0.624, "structure_is_from": "the Materials Project"}, {"formula": "HfRu", "space_group": "Pm-3m", "share_of_atoms": 0.083, "formation_energy_eV_per_atom": -0.864, "structure_is_from": "the Materials Project"}], "energy_above_that_mixture_meV_per_atom": -105}, "notes_on_the_results": {"notes": ["The formation energy is relative to hcp Hf, hcp Ru, fcc Pd (ferromagnetic in r²SCAN, unlike the real metal; the moments lower it by about 10 meV per atom) and rhombohedral Sb.", "The relaxed crystal is itself among the listed phases, one from OQMD.", "No moments survive from a start with parallel spins.", "The band gap is indirect, from Γ to a point near k = (0, 0, 0.78). The least direct gap lies at Γ. Here k is in the reciprocal axes of the conventional cell.", "Without spin–orbit coupling, a narrow gap in r²SCAN of a compound of Sb, Te, Hg or Tl can be too wide as well as too narrow."]}, "run_times": {"relaxation_and_ground_state": ["The learned potential PET-MAD, first guess at the structure, which DFT may not use (12 atoms): 14 s on 4 vCPUs (AMD EPYC).", "r²SCAN single point, 4 runs (12 atoms): from 23 s (75 k-points) to 31 s (6×6×6 k-mesh) on 4 vCPUs (AMD EPYC), summing to 1.9 min.", "r²SCAN relaxation (12 atoms, 75 k-points, 4 steps): 29 s on 4 vCPUs (AMD EPYC).", "r²SCAN single point with band energies, 3 runs (12 atoms, 5×5×5 k-mesh): from 30 s (bands at 19 k-points) to 57 s (bands at 62 k-points) on 4 vCPUs (AMD EPYC), summing to 2.1 min.", "r²SCAN+SOC single point with band energies (12 atoms, 75 k-points, bands at 10 k-points): 30 s on 16 vCPUs (AMD EPYC).", "Together these used 27 vCPU-minutes."]}}